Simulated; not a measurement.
{"formula": "MgGaAlO4", "space_group": "P4_122", "property": "large polarons", "method": {"name": "r²SCAN, by Fröhlich's model and Feynman's solution of it, from the band masses, the Born charges and the vibrations at Γ", "program": "dft", "known_error": "In our tests on six simple semiconductors and halides, the electrons' coupling lay within 20% of the value that follows from measurements in five (listed by Devreese, arXiv:cond-mat/0004497) and was half of it in CuCl (whose measured phonon we took from memory), and holes, edges of d or f bands and compounds of Pb, Bi or Po weren't tested."}, "notes": ["Masses are in electron masses, at the polar phonons' energy from each band edge, and α is the Fröhlich coupling. The model leaves out short-range forces, which can trap a carrier whatever its α.", "The remaining notes are on the crystal's structure and ground state.", "The gap in r²SCAN is typically 20 to 30% too narrow, by our tests."], "caution": "The crystal's structure or ground state is in some doubt; see the notes after the results.", "structure": {"cell": {"a": 5.774, "c": 8.158}, "sites": [["Mg", "4a", 0, 0.2442, 0], ["Ga", "4b", 0.5, 0.2418, 0], ["Al", "4c", 0.2535, 0.2535, 0.375], ["O", "8d", 0.0036, 0.2579, 0.7477], ["O", "8d", 0.2579, 0.4927, 0.9932]], "relaxed_in": "r²SCAN", "starting_structure": "a calculated one from the Open Quantum Materials Database"}, "values": {"electron_frohlich_coupling": 1.44, "electron_polaron_binding_meV": 132, "electron_polaron_mass_m_e": 0.47, "hole_frohlich_coupling": null, "hole_polaron_binding_meV": null, "hole_polaron_mass_m_e": null, "mean_longitudinal_polar_phonon_meV": 90}, "ground_state": {"method": "r²SCAN", "program": "dft", "energy_above_hull_meV_per_atom": 55, "magnetic_order": "none"}, "notes_on_the_results": {"notes": ["ε∞ is 3.24 and ε₀ is 8.83, and 1/ε∞ − 1/ε₀, as a mean over directions, is 0.195. The longitudinal polar modes that screen most lie between 66 and 103 meV.", "Electrons, at Γ: the conductivity mass is 0.36, and α uses ⟨√m⟩² = 0.36. Summed over the polar modes, α is 1.44, and with a mean phonon of 90 meV the length √(ħ/2mω) is 10.9 Å. The polaron is bound by 132 meV, and its mass is 0.47.", "Holes, at X: the conductivity mass is 3.3, and α uses ⟨√m⟩² = 2.9. Summed over the polar modes, α is 4.10, and with a mean phonon of 90 meV the length √(ħ/2mω) is 3.8 Å. The polaron is bound by 392 meV, and its mass is 13. With the band's anisotropy, the coupling adds to the polaron's mass, to first order, as α = 5.86 would in a round band. By direction and band, the masses run from about 0.77 to 8.0 or more, so one mass stands for them only roughly. The polaron's mass is unsure, since at so strong a coupling it rises steeply with any error in α, and the carrier may trap itself. The conductivity mass and the polaron's mass are unsure, since they depend on how the band is interpolated and averaged between the calculated directions. None of these numbers for the holes counts as a value, since in r²SCAN another valley at Γ, or a flat stretch of the band, lies within 0.05 eV of their edge, and the model leaves that out.", "Each band within 0.12 eV of an edge is calculated out to 0.4 Å⁻¹ from it, and interpolated smoothly between the calculated directions. The conductivity mass is from the carriers' mean squared speed in those bands, by Boltzmann's weights. Their kT is set to two fifths of the phonons' energy, so that a parabolic band's current would be carried at that energy.", "For the coupling and the range of masses, a band is taken as a parabola in each direction, which understates α and the polaron's mass where it flattens further out. Where it doesn't reach the phonons' energy, the parabola is fitted where it comes nearest to that, and is rough. In the coupling, a split-off band counts by its Boltzmann factor at 300 K, or is left out if it's over 0.04 eV away and flat in some direction. A polaron's mass is the conductivity mass times the factor that Feynman's whole solution gives for the ellipsoid that best fits its band.", "The remaining notes are on the crystal's structure and ground state.", "The crystal lies 55 meV per atom above another structure of this formula, one from OQMD in space group P4_122 too but with its atoms arranged differently."]}, "run_times": {"this_property": ["r²SCAN DFPT Γ-point phonons, permittivity and Born charges with their ground state (28 atoms, 36 k-points, further k-points of its own for the field's response): 87 s on 16 vCPUs (Intel Xeon).", "r²SCAN single point with band energies, 2 runs (28 atoms, 36 k-points): 7 s (bands at 49 k-points) and 22 s (bands at 56 k-points) on 16 vCPUs.", "r²SCAN single point with band energies, 3 runs (28 atoms, 36 k-points): from 13 s (bands at 18 k-points) to 14 s (bands at 23 k-points) on 4 vCPUs (AMD EPYC), summing to 41 s.", "Together these used 34 vCPU-minutes."]}}